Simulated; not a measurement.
{"formula": "Cs2Ru(NO)Cl5·2H2O", "space_group": "P2_1/c", "property": "barrier to an ion's migration", "of": {"ion": "Cl", "charge": -1, "mechanism": "interstitial", "path": "the easiest"}, "method": {"name": "a search for hops in the learned potential PET-MAD, which gave no path to be calculated in r²SCAN", "program": "UPET 0.3.1 and ASE 3.30", "known_error": "For insulators' own interstitials we have compared only four barriers with measurements, and plain r²SCAN was 0.2 to 0.4 eV too low for F in three fluorites, and 0.06 for Ag in AgBr."}, "notes": ["The search ran in the learned potential PET-MAD, in a supercell of 128 atoms that repeats every 13.8 Å, with the crystal's lattice held. The interstitial and its saddles were then relaxed again in a cell of 256 atoms (14.1 Å), whose energies are given. The potential has no notion of charge.", "Within one search, any second potential only recalculates the energies, with no atom moved, and its figures aren't given here.", "The remaining notes are on the crystal's structure and ground state.", "The gap in r²SCAN is typically 20 to 30% too narrow, by our tests."], "values": {"barrier_eV": null}, "structure": {"cell": {"a": 11.91, "b": 7.057, "c": 16.197, "beta": 103.85}, "sites": [["Cs", "4e", 0.047, 0.0374, 0.3404], ["Cs", "4e", 0.3402, 0.6523, 0.4168], ["Ru", "4e", 0.2931, 0.1587, 0.5971], ["O", "4e", 0.1415, 0.1935, 0.0436], ["O", "4e", 0.2304, 0.656, 0.7478], ["O", "4e", 0.4929, 0.5614, 0.1698], ["N", "4e", 0.4134, 0.0286, 0.6409], ["H", "4e", 0.0898, 0.1429, 0.078], ["H", "4e", 0.1271, 0.1158, 0.9911], ["H", "4e", 0.2195, 0.7734, 0.1951], ["H", "4e", 0.2561, 0.533, 0.733], ["Cl", "4e", 0.0516, 0.5318, 0.3816], ["Cl", "4e", 0.1794, 0.6214, 0.0594], ["Cl", "4e", 0.2335, 0.1801, 0.7269], ["Cl", "4e", 0.3313, 0.1617, 0.4593], ["Cl", "4e", 0.3888, 0.0439, 0.1253]], "relaxed_in": "r²SCAN", "starting_structure": "a measured one from the Crystallography Open Database"}, "ground_state": {"method": "r²SCAN", "program": "dft", "energy_above_hull_meV_per_atom": 15, "magnetic_order": "none"}, "notes_on_the_results": {"notes": ["No barrier is given, since in the learned potential PET-MAD the extra Cl takes a site of O and pushes that atom out, which would then move on in its place.", "The interstitial can rest in several forms. Form A is at (0.15, 0.19, 0.05), with 1 Ru at 2.33 Å, 1 O at 3.42 Å, 1 H at 2.77 Å, 1 more H at 3.40 Å and 6 Cl at 3.25 to 3.50 Å (6 atoms of H and O have moved up to 3.5 Å). Form B, which is 0.31 eV higher, is at (0.18, 0.89, 0.22), with 2 O at 3.01 Å and 2 H at 2.01 to 2.08 Å (4 atoms of H and O have moved up to 2.9 Å). Form C, which is 0.39 eV higher, is at (0.59, 0.23, 0.26), with 2 N at 2.72 to 3.04 Å, 3 O at 2.90 to 3.13 Å and 1 H at 2.04 Å (1 atom of H has moved 1.7 Å). Form D, which is 0.45 eV higher, is a pair of Cl atoms 3.39 Å apart that share one Cl2 site (5 atoms of H and O have moved up to 2.3 Å). Form E, which is 0.50 eV higher, is at (0.49, 0.22, 0.35), with 1 N at 2.81 Å, 2 O at 2.94 to 3.15 Å, 1 H at 2.19 Å and 2 Cl at 3.10 Å (3 atoms of H and O have moved up to 1.9 Å). Form F, which is 0.39 eV higher, is at (0.51, 0.28, 0.30), with 3 O at 2.90 to 3.38 Å, 2 N at 2.92 to 2.97 Å, 1 Cl at 2.85 Å and 2 H at 2.90 to 3.16 Å (1 atom of O has moved 1.5 Å). Form G, which is 0.56 eV higher, is a pair of Cl atoms 3.10 Å apart that share one Cl2 site (3 atoms of H and O have moved up to 1.7 Å). Form H, which is 0.62 eV higher, is at (0.50, 0.03, 0.49), with 2 N at 2.82 to 2.93 Å, 2 O at 3.05 to 3.13 Å, 2 Cs at 3.27 to 3.34 Å and 2 Cl at 2.85 to 2.90 Å. Form J, which is 0.83 eV higher, is at (0.88, 0.22, 0.02), with 2 O at 3.21 to 3.25 Å, 2 Cs at 3.41 to 3.47 Å, 2 Cl at 2.32 to 2.35 Å, 2 H at 2.47 to 2.84 Å and 2 more H at 3.16 to 3.19 Å. Form I is 0.70 eV higher.", "Energies are counted from the interstitial's lowest form. The interstitial's lowest hops are one from form C to form F, of 1.35 Å, with its saddle at 0.48 eV; one from form F to form E, of 0.99 Å, at 0.50 eV; one from form B to form D, in which 2 atoms move together, by 0.95 and 0.83 Å, at 0.56 eV; one from form D to form G, in which 2 atoms move together, by 1.43 and 0.76 Å, at 0.56 eV; one from form C to form F, of 3.46 Å, at 0.68 eV. Of 74 candidate hops, 33 were followed to a saddle, and 9 of those proved to be several hops in a row. The search dropped 1 of the 74 beforehand, for lying over about 5 eV halfway or for sliding to another resting place.", "As the potential relaxes them, without DFT, the hops that it followed to a saddle cross the crystal along b at 0.68 eV, which fails a check and may be far off. That figure doesn't count as a value. Halfway along, and roughly relaxed by the potential in the smaller cell, 2 hops whose saddles weren't reached lie at 0.86 eV and 0.88 eV. The search broke down there, so that is no result. Every barrier, place, length and energy here, but the perfect crystal's, comes from structures that the learned potential relaxed and DFT didn't."]}, "run_times": {"this_property": ["The learned potential PET-MAD, relaxations and nudged elastic bands for an interstitial's hops, then single points of the smaller cell in PET-OMat (129 atoms, at least 33 paths, minima and saddles relaxed again with 257 atoms): 5.3 h on 16 vCPUs (AMD EPYC)."]}}